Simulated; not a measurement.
{"material": "amorphous Hf₈₇Zr₁₃ oxynitride with 6% N", "nominal_atomic_percent": {"Hf": 29.57, "N": 3.96, "O": 62.05, "Zr": 4.42}, "how_its_cells_were_made": "The learned potential PET-MAD-S 1.6 cooled 6 melts of about 100 atoms (starting temperature 4200 to 4500 K) at 94 to 280 K/ps, with its pressure corrected to DFT's, to 45% of their starting temperature, and then to 300 K in a few ps. VASP, in r²SCAN+rVV10 without spin, then relaxed each glass's atoms and volume at 0 K. Springs kept the hot anions from pairing. So fast a quench leaves more disorder than a real glass has, and the composition may really crystallise or unmix.", "cell": "Number 6 of 6. One cell's values scatter about the glass's.", "atoms_in_the_cell": {"Hf": 30, "N": 4, "O": 64, "Zr": 5}, "structure": {"method": "A learned potential's quench, last relaxed in r²SCAN+rVV10 by our DFT code.", "cubic_cell_side_angstrom": 11.015, "positions_angstrom": {"Hf": [[2.98, 2.03, 8.94], [4.65, 1.01, 6.24], [4.28, 9.71, 3.11], [10.74, 3.93, 3.31], [8.48, 0.1, 10.97], [9.35, 5.8, 8.44], [7.78, 0.63, 7.13], [10.41, 8.26, 0.25], [3.08, 4.99, 2.86], [7.17, 0.07, 3.12], [10.78, 0.21, 8.45], [4.83, 2.3, 3.34], [0.52, 1.85, 5.89], [2.33, 2.46, 1.27], [7.81, 3.28, 2.18], [1.2, 8.12, 8.67], [10.05, 9.71, 5.42], [9.15, 6.11, 4.93], [1.84, 10.48, 10.94], [2.87, 3.93, 6.01], [8.75, 8.74, 8.48], [6.17, 8.67, 0.1], [6.61, 4.42, 5.07], [9.88, 2.98, 9.36], [4.54, 9.46, 8.26], [1.9, 5.15, 9.49], [10.44, 0.37, 2.58], [0.63, 7.78, 3.19], [6.79, 8.49, 5.55], [5.39, 5.21, 0.46]], "N": [[10.12, 7.46, 9.26], [8.49, 4.18, 4.19], [7.77, 7.11, 7.83], [6.15, 9.38, 3.83]], "O": [[5.17, 7.9, 6.75], [2.73, 8.58, 3.7], [9.7, 3.67, 1.69], [3.93, 0.41, 8.03], [1.79, 6.41, 7.96], [4.37, 8.87, 1.21], [6.18, 1.15, 4.57], [10.63, 9.34, 7.52], [2.82, 8.98, 9.93], [9.82, 5.48, 6.6], [1.86, 6.5, 2.24], [4.27, 0.52, 2.26], [6.8, 10.44, 1.13], [8.61, 10.83, 8.81], [5.91, 4.02, 3.25], [8.21, 8.98, 10.48], [8.5, 2.34, 8.05], [1.31, 4.02, 2.05], [3.41, 5.37, 4.76], [9.85, 10.11, 1.1], [5.38, 7.92, 9.36], [1.61, 0.5, 9.14], [3.46, 5.81, 10.59], [6.95, 4.05, 0.67], [6.92, 6.37, 5.13], [1.19, 6.99, 10.5], [1.13, 0.8, 1.46], [10.12, 1.22, 10.24], [0.99, 3.75, 5.35], [4.11, 3.52, 1.4], [6.34, 1.78, 2.02], [5.91, 10.34, 6.83], [7.2, 1.61, 10.38], [10.94, 4.67, 9.25], [6.18, 1.85, 7.35], [10.83, 1.92, 3.92], [9.74, 0.68, 6.43], [1.32, 8.88, 1.22], [0.95, 10.89, 5.87], [2.95, 3.98, 8.06], [0.19, 9.74, 9.95], [5.71, 5.05, 9.47], [8.89, 10.82, 4.04], [2.69, 8.98, 7.39], [4.7, 3.01, 5.42], [8.86, 8.1, 4.83], [2.91, 2.79, 3.45], [3.27, 0.98, 10.93], [4.3, 6.21, 1.93], [6.42, 4.52, 7.12], [0.13, 9.81, 3.57], [0.15, 2.22, 7.9], [3.73, 10.71, 4.93], [0.56, 8.16, 5.3], [5.46, 10.38, 9.96], [6.49, 6.85, 0.63], [10.83, 5.89, 3.89], [2.59, 1.92, 6.5], [8.68, 1.24, 1.86], [8.37, 4.36, 9.45], [8.22, 9.64, 6.56], [4.86, 2.45, 9.7], [1.94, 3.18, 10.4], [10.1, 7.48, 1.97]], "Zr": [[2.9, 7.42, 0.72], [5.93, 6.41, 7.95], [6.63, 3.23, 8.88], [2.2, 9.38, 5.51], [5.38, 1.0, 0.17]]}}, "density": {"method": "The volume that VASP's r²SCAN+rVV10 gave after the learned potential's quench.", "known_error": "It was 4% from the measured density (root mean square) in 45 oxide glasses and dense films.", "g_per_cm3": 8.56}, "thermal_conductivity": {"method": "Calculated by the harmonic theory of Allen and Feldman, in r²SCAN+rVV10 without spin, by our plane-wave PAW DFT code. That relaxed the cell's atoms again at its volume, to 0.003 eV/Å, and found its force constants by perturbation theory, at 500 eV and Γ. They were interpolated to 4×4×4 wavevectors, with the long-ranged forces of the Born charges. A mode's diffusivity sums its couplings to the others by the heat flux, and we gave that sum's delta function a Gaussian's standard deviation of 1.1 meV, which is four spacings of the lower half of the modes. The modes have Bose–Einstein statistics, and the structure is frozen at every temperature. Anharmonicity, the long free paths of sound waves, any electrons' heat and a film's interfaces are left out.", "known_error": "It usually reads low, and it failed its check on films. For about 55 bulk oxide glasses at room temperature, it gave a median 0.8 of the measured value, and 0.65 to 1.1 for eight in ten. About a quarter of those were measured as diffusivities, which we multiplied by our own heat capacities. For 19 oxide and nitride films the median was 0.8 too, but that range was 0.5 to 1.6, and it predicted the changes between one laboratory's films no better than assuming none. In–Zn and In–Ga–Zn oxides read 0.45 to 0.75, and no oxide of Hf or Zr could be checked. Other temperatures are nearly unchecked, and the cold values can be much lower still, as Si₃N₄'s was at 100 K.", "at_300_k_w_per_m_k": 0.756, "along_x_y_and_z_at_300_k_w_per_m_k": [0.73, 0.809, 0.729], "by_temperature_w_per_m_k": {"100 K": 0.371, "150 K": 0.511, "200 K": 0.619, "250 K": 0.699, "300 K": 0.756, "400 K": 0.829, "500 K": 0.87, "600 K": 0.894}}, "dielectric_response": {"method": "Perturbation theory in r²SCAN+rVV10 by our DFT code, on a shifted 2×2×2 mesh, with the ions' part from the harmonic modes at Γ. One soft mode can dominate that part in a cell.", "known_error": "These weren't themselves checked against measurements. In 356 oxide cells both constants were a median 2% above those of a method in VASP, whose static constant erred by about 25% against measured oxides. That one was 1.6 to 1.8 times too high for five of nine films with much La or Zr, and only 0.4 to 0.6 of the four highest measured constants, those of Nb₂O₅, SrTa₂O₆, LaLuO₃ and a bismuth borate.", "electronic_dielectric_constant": 4.41, "static_dielectric_constant": 17.5, "mean_born_charges_e": {"Hf": 4.81, "N": -2.93, "O": -2.47, "Zr": 5.03}}, "notes_on_the_results": {"remarks": ["1 of the 6 melts showed Bragg peaks at first, and ended amorphous only when cooled again, faster."]}, "run_times": ["r²SCAN+rVV10 relaxation, perturbation theory with a field and Allen–Feldman sums in our DFT code (103 atoms): 884 s on 16 vCPUs (AMD EPYC)."]}